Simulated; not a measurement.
{"formula": "Li2CeN2", "space_group": "P-3m1", "property": "relaxed structure and formation energy", "method": {"name": "r²SCAN", "program": "dft", "known_error": "On compounds other than oxides and halides in our tests, it missed measured formation enthalpies by 0.06 eV per atom and volumes by 1.6% on average."}, "notes": ["A learned potential took the relaxation's first steps, and DFT finished it. No distortion of lower symmetry was looked for, except any that an order of spins or orbitals brings, so the crystal may be unstable against one.", "The hull is built from a list of measured and predicted phases of these elements, in the same method. Most of those were relaxed by a learned potential and then loosely by DFT, which in a few left the potential's cell as it was.", "The formation energy is relative to bcc Li, fcc Ce and N₂ molecules.", "Our list of phases has no other structure of this formula, so none was compared.", "The gap in r²SCAN is typically 20 to 30% too narrow, by our tests."], "structure": {"cell": {"a": 3.575, "c": 5.44}, "sites": [["Li", "2d", "1/3", "2/3", 0.396], ["Ce", "1a", 0, 0, 0], ["N", "2d", "1/3", "2/3", 0.7726]], "relaxed_in": "r²SCAN", "before_relaxation": {"source": "a calculated one from the Materials Project", "space_group": "P-3m1", "cell": {"a": 3.574, "c": 5.43}, "sites": [["Li", "2d", "1/3", "2/3", 0.3949], ["Ce", "1a", 0, 0, 0], ["N", "2d", "1/3", "2/3", 0.7723]]}}, "values": {"formation_energy_eV_per_atom": -1.121, "energy_above_hull_meV_per_atom": 0, "cohesive_energy_eV_per_atom": 4.46, "band_gap_eV": 1.44, "gap_is_direct": false, "least_direct_gap_eV": 1.68, "density_g_per_cm3": 5.02, "volume_Å3_per_atom": 12.04, "magnetic_order": "none", "dimensions_of_bonding": 3, "is_polar": false, "nearest_neighbours_Å": {"Li–N": 2.05, "Ce–N": 2.41}, "neighbours": {"Li": "4 N (1 at 2.05 and 3 at 2.26 Å) [LiN₄ tetrahedron, uneven bonds, angles 105 to 114°]", "Ce": "6 N at 2.41 Å, 6 Li at 2.98 Å and 6 Ce at 3.57 Å [CeN₆ octahedron, angles 84 to 96°]", "N": "4 Li (1 at 2.05 and 3 at 2.26 Å) and 3 Ce at 2.41 Å"}, "shortest_distances_of_other_pairs_Å": {"Li–Li": 2.35}, "lowest_mixture_of_other_formulas": [{"formula": "Li3N", "space_group": "P6/mmm", "share_of_atoms": 0.533, "formation_energy_eV_per_atom": -0.446, "structure_is_from": "the Materials Project"}, {"formula": "Ce3N4", "space_group": "R-3m", "share_of_atoms": 0.467, "formation_energy_eV_per_atom": -1.582, "structure_is_by_analogy": true}], "energy_above_that_mixture_meV_per_atom": -145}, "notes_on_the_results": {"notes": ["Through its 4 N, Li shares edges with 3 Li and 3 Ce, and corners with 6 Li (Li–N–Li 105°) and 6 Ce. Through its 6 N, Ce shares edges with 6 Li and 6 Ce, and corners with 12 Li.", "The relaxed crystal is itself among the listed phases, one from the Materials Project, and the Materials Project or the COD lists a sample in its space group.", "No moments survive from a start with parallel spins.", "The band gap is indirect, from K to A. The least direct gap lies at K."]}, "run_times": {"relaxation_and_ground_state": ["r²SCAN single point, 2 runs (5 atoms): 7 s (756 k-points) and 9 s (240 k-points, spin-polarised) on 4 vCPUs (AMD EPYC).", "r²SCAN relaxation (5 atoms, 240 k-points, 6 steps): 10 s on 4 vCPUs (AMD EPYC).", "r²SCAN single point with band energies, 2 runs (5 atoms, 240 k-points): 4 s (bands at 19 k-points) and 5 s (bands at 119 k-points) on 4 vCPUs (AMD EPYC).", "Together these used 2.3 vCPU-minutes."]}}